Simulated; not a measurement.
{"formula": "CsTlI2", "space_group": "P4/mmm", "property": "refractive index and optical absorption", "method": {"name": "r²SCAN+rVV10 by independent particles, moved to HSE06's gap, without excitons, local fields, phonons or spin–orbit coupling", "program": "dft", "known_error": "In our tests on 54 crystals with direct gaps over 1.2 eV, it missed the refractive index measured below the gap by 3% on average, while Abbe numbers were about a quarter too high, and absorption near the edge was often only half the measured."}, "notes": ["If p, d or f levels of Tl and I form a band edge, spin–orbit coupling mixes them, which can shrink the spread between polarisations.", "The onsets share the error of HSE06's gap. In our tests on ten halides of Tl or Pb, HSE06 without spin–orbit coupling missed the measured gap by 0.3 eV on average, either way.", "In our tests on five halides of Tl or Pb, HSE06's gap with the coupling was 0.4 to 1.0 eV narrower than the measured one.", "The remaining notes are on the crystal's structure and ground state.", "Without spin–orbit coupling, the gap in r²SCAN+rVV10 of a halide of Tl or Pb is typically about 10% too narrow.", "With spin–orbit coupling a gap in r²SCAN+rVV10 is usually too narrow, so it needn't be nearer the real one than the gap without."], "caution": "Some of these results are doubtful; see the notes after them.", "structure": {"cell": {"a": 4.349, "c": 8.749}, "sites": [["Cs", "1a", 0, 0, 0], ["Tl", "1b", 0, 0, 0.5], ["I", "2h", 0.5, 0.5, 0.2673]], "relaxed_in": "r²SCAN+rVV10", "starting_structure": "a calculated one from the Alexandria database"}, "values": {"refractive_index_at_long_wavelengths": 2.14, "electronic_permittivity": 4.59, "refractive_index_at_589_nm": 2.25, "refractive_index_at_589_nm_by_polarisation": {"across c": 2.25, "along c": 2.24}, "birefringence_at_long_wavelengths": 0.011, "birefringence_at_589_nm": 0.013, "abbe_number": 15, "onset_of_direct_absorption_at_1_per_μm_eV": 3.87, "onset_above_band_gap_eV": 0.47, "onset_of_direct_absorption_at_10_per_μm_eV": 4.31, "direct_absorption_at_589_nm_per_μm": 0, "efficiency_of_an_ideal_solar_cell_0.5_μm_thick_by_direct_absorption_percent": 0.1}, "ground_state": {"method": "r²SCAN+rVV10", "program": "dft", "energy_above_hull_meV_per_atom": 20, "magnetic_order": "none"}, "notes_on_the_results": {"notes": ["Every transition is moved up by 0.44 eV, which makes the least direct gap 3.84 eV, as in HSE06. The band gap in HSE06 is 3.40 eV, and without phonons nothing is absorbed between the two.", "The transition across r²SCAN+rVV10's least direct gap, at Z, is allowed: its Kane energy 2|p|²/m is 6.87 eV, as a mean over polarisations (10 across c and 0.00 along c). That is summed over the 2 transitions within about 0.03 eV of the lowest.", "Some polarisation reaches 1 per μm at 3.85 eV, and at 4.01 eV all of them do, a spread of 0.15 eV. By axis, it is first reached at 3.85 eV across c and 4.01 eV along c.", "Up to 11 eV, the mean ε₂, smoothed by 0.1 eV, has peaks of 12 at 5.4 eV and 4.3 at 8.1 eV.", "Spin–orbit coupling, which is left out, narrows the least direct gap by 0.53 eV, and may move the onsets by as much. A solar cell's efficiency could be far from this one."]}, "run_times": {"this_property": ["HSE06 single point with band energies (4 atoms, 64 k-points, bands at 3 k-points): 6 s on 16 vCPUs (AMD EPYC).", "r²SCAN+rVV10 single point with independent-particle optics (4 atoms, 100 k-points, 50-point k-mesh for the optics, 57 bands, k·p interpolation between the k-points): 11 s on 4 vCPUs (AMD EPYC).", "r²SCAN+rVV10 single point with independent-particle optics (4 atoms, 100 k-points, 1 k-point for the optics, 12 empty bands): 5 s on 4 vCPUs (AMD EPYC).", "Together these used 2.7 vCPU-minutes."]}}